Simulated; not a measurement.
{"formula": "HgBeTe2", "space_group": "Pmc2_1", "property": "dielectric response", "method": {"name": "r²SCAN perturbation theory for the field, and r²SCAN+rVV10 finite displacements for the vibrations, at 0 K", "program": "dft", "known_error": "In our tests against measurements, in r²SCAN, electronic permittivities of main-group and closed-shell compounds were typically 4% too high (65 crystals), and static ones under 20 were 4% off (85, mostly measured at room temperature)."}, "notes": ["In our tests on crystals that have gaps under 1.5 eV and no Pb or Bi, the electronic permittivity was up to 40% off.", "The indices and the reflectance, at normal incidence, hold well below the gap and above the vibrations, and the polarisability is by Clausius and Mossotti's relation. A single permittivity is a mean over directions, and the single index and the reflectance follow from the mean electronic permittivity. The principal indices are listed lowest first, and the birefringence is their spread.", "Tensors have x along a and y in the plane of a and b, and a Born tensor is that of the atom at its site's listed position, with a row for each direction of the field. An element's sites are numbered in the structure's order.", "The listed frequencies are harmonic, at Γ and transverse, with each degenerate set given once. Stability away from Γ wasn't calculated.", "The static permittivity is for a cell that keeps its shape, so it leaves out any part from a piezoelectric strain.", "The values leave out spin–orbit coupling.", "The remaining notes are on the crystal's structure and ground state.", "Without spin–orbit coupling, a narrow gap in r²SCAN+rVV10 of a compound of Sb, Te, Hg or Tl can be too wide as well as too narrow.", "With spin–orbit coupling a gap in r²SCAN+rVV10 is usually too narrow, so it needn't be nearer the real one than the gap without."], "caution": "Some of these results are doubtful; see the notes after them.", "structure": {"cell": {"a": 4.214, "b": 7.481, "c": 7.079}, "sites": [["Hg", "2a", 0, 0.1721, 0], ["Be", "2b", 0.5, 0.343, 0.4889], ["Te", "2a", 0, 0.19, 0.3944], ["Te", "2b", 0.5, 0.3668, 0.8352]], "relaxed_in": "r²SCAN+rVV10", "starting_structure": "a calculated one from the Alexandria database"}, "values": {"static_permittivity": 13.6, "electronic_permittivity": 9.27, "ionic_permittivity": 4.33, "refractive_index": 3.04, "principal_refractive_indices": [2.975, 3.067, 3.088], "birefringence": 0.113, "reflectance_below_the_gap": 0.255, "electronic_polarisability_Å3_per_formula_unit": 19.5, "static_permittivity_tensor": [[14.2, 0, 0], [0, 12.7, 0], [0, 0, 13.9]], "electronic_permittivity_tensor": [[8.85, 0, 0], [0, 9.54, 0], [0, 0, 9.41]], "born_charges_e": [{"site": "Hg", "mean": 2.54, "tensor": [[2.41, 0, 0], [0, 2.58, -0.21], [0, 0.18, 2.62]]}, {"site": "Be", "mean": 1.54, "tensor": [[1.58, 0, 0], [0, 1.39, -0.18], [0, 0.22, 1.65]]}, {"site": "Te1", "mean": -1.9, "tensor": [[-1.95, 0, 0], [0, -1.87, -0.2], [0, -0.01, -1.88]]}, {"site": "Te2", "mean": -2.18, "tensor": [[-2.05, 0, 0], [0, -2.11, -0.02], [0, -0.2, -2.39]]}], "infrared_active_frequencies_cm-1": [29, 40, 49, 70, 97, 123, 124, 134, 135, 138, 151, 155, 377, 425, 428, 431, 469], "permittivity_that_each_adds": [0.14, 1.09, 0.07, 0.78, 0.64, 0.37, 0.12, 0.02, 0.1, 0.07, 0.14, 0.01, 0.33, 0.1, 0.19, 0.04, 0.13], "other_optical_frequencies_cm-1": [23, 53, 120, 385], "highest_polar_longitudinal_frequency_cm-1": 479}, "ground_state": {"method": "r²SCAN+rVV10", "program": "dft", "energy_above_hull_meV_per_atom": 36, "magnetic_order": "none"}, "notes_on_the_results": {"notes": ["The least direct gap is only 1.10 eV in r²SCAN+rVV10, whose gaps are usually too narrow, so the electronic permittivity and the figures that grow with it may be too large. In our tests r²SCAN's ε∞ was 7% above measurement in GaAs, but 29% in Cu₂O, whose band edge has d states.", "Of the 4.33 that the ions add to the mean permittivity, 1.09 comes from the vibration at 40 cm⁻¹ (kinetic energy 59% Te and 37% Hg), 0.78 from that at 70 cm⁻¹ (65% Te and 31% Hg) and 0.64 from that at 97 cm⁻¹ (52% Te and 46% Hg). The lowest vibration that adds 0.1 or more is at 29 cm⁻¹ (67% Hg and 33% Te), and adds 0.14. The polar vibrations' mean frequency, weighted by what each adds and taken over inverse squares, is 62 cm⁻¹.", "The lowest optical vibration's kinetic energy is 76% Hg and 24% Te, and the highest one's 97% Be."]}, "run_times": {"this_property": ["r²SCAN+rVV10 finite-difference Γ-point phonons with their ground state (8 atoms, 108 k-points): 87 s on 16 vCPUs (Intel Xeon).", "r²SCAN DFPT permittivity and Born charges with their ground state (8 atoms, 108 k-points, 500-point k-mesh for the density and further k-points of its own for the field's response): 64 s on 16 vCPUs (AMD EPYC).", "Together these used 40 vCPU-minutes."]}}